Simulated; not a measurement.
{"formula": "MgFe11O18", "space_group": "P1", "property": "band gap", "method": {"name": "HSE06, without phonons or spin–orbit coupling", "program": "dft", "known_error": "In our tests on 44 magnetic insulators of 3d metals, HSE06 missed the measured gap, mostly an edge of absorption, by 0.7 eV on average, and was usually too wide."}, "notes": ["Whether the gap is direct is left open, since the calculated cell is nearly 3 copies of a smaller one, whose bands it folds together.", "HSE06 can hold up moments and open a false gap in a compound that is really a metal, as many with one d electron or a mixed valence are.", "The remaining notes are on the crystal's structure and ground state.", "r²SCAN+U can choose the wrong magnetic order, or give one to a crystal that really has none."], "structure": {"cell": {"a": 5.435, "b": 7.393, "c": 8.757, "alpha": 113.16, "beta": 105.23, "gamma": 95.92}, "sites": [["Mg", "1a", -0.0006, -0.0001, 0.0012], ["Fe", "1a", 0.2483, 0.8765, 0.3358], ["Fe", "1a", 0.2423, 0.3733, 0.3299], ["Fe", "1a", 0.3247, 0.832, 0.6662], ["Fe", "1a", 0.3252, 0.3314, 0.6641], ["Fe", "1a", 0.5708, 0.7136, 0.9989], ["Fe", "1a", 0.5758, 0.2027, 0.0005], ["Fe", "1a", 0.6652, 0.6664, 0.3336], ["Fe", "1a", 0.6672, 0.1693, 0.3342], ["Fe", "1a", 0.9099, 0.0433, 0.6693], ["Fe", "1a", 0.9057, 0.5467, 0.6672], ["Fe", "1a", 0.9884, 0.5062, 0.0021], ["O", "1a", 0.0141, 0.837, 0.7608], ["O", "1a", 0.0173, 0.8365, 0.4604], ["O", "1a", 0.2213, 0.5384, 0.5652], ["O", "1a", 0.212, 0.5423, 0.8744], ["O", "1a", 0.2511, 0.5669, 0.23], ["O", "1a", 0.3228, 0.1439, 0.7698], ["O", "1a", 0.3514, 0.1685, 0.4352], ["O", "1a", 0.3637, 0.1756, 0.1358], ["O", "1a", 0.5525, 0.8744, 0.5366], ["O", "1a", 0.5569, 0.8735, 0.2317], ["O", "1a", 0.5794, 0.9032, 0.8973], ["O", "1a", 0.6582, 0.4783, 0.4372], ["O", "1a", 0.6859, 0.4986, 0.0988], ["O", "1a", 0.6767, 0.508, 0.796], ["O", "1a", 0.889, 0.2226, 0.9017], ["O", "1a", 0.8926, 0.2054, 0.2057], ["O", "1a", 0.9152, 0.2358, 0.5668], ["O", "1a", 0.9877, 0.7921, 0.1021]], "relaxed_in": "r²SCAN+U (U = 2.5 eV on Fe)", "starting_structure": "a calculated one from the Alexandria database"}, "values": {"band_gap_eV": 0.94, "gap_type": null, "least_direct_gap_eV": null, "sizes_of_the_largest_moments_within_atomic_spheres_μB": {"Fe": 3.95, "O": 0.14}}, "ground_state": {"method": "r²SCAN+U", "program": "dft", "energy_above_hull_meV_per_atom": 27, "band_gap_eV": 0.14, "magnetic_order": "ferrimagnetic"}, "run_times": {"this_property": ["HSE06 single point with band energies, 3 runs (30 atoms, 36 k-points, spin-polarised): from 3.7 min to 4.5 min (both of those: bands at 11 k-points) on 16 vCPUs, summing to 13 min.", "PBEsol+U single point, 2 runs (30 atoms, 12 k-points, spin-polarised): 29 to 33 s each on 4 vCPUs (Intel Xeon).", "PBEsol+U search for the lowest filling of the orbitals (30 atoms, 12 k-points, spin-polarised, light settings): 48 s on 4 vCPUs (Intel Xeon).", "Together these used 3.5 vCPU-hours."]}}